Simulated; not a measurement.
{"formula": "Cu3N", "space_group": "Pm-3m", "property": "relaxed structure and ground state", "method": {"name": "PBE+D3", "program": "dft", "in_general": "The crystal is relaxed with density functional theory in a plane-wave PAW code, using PBE+D3, with spin. That is PBE, a GGA functional, with the D3(BJ) correction for dispersion forces. DFT starts from a learned potential's guess (PET-MAD or PET-OMat) where that lies near the starting structure, and from the starting structure too where the guess goes far. A few collinear magnetic orders are tried wherever a moment survives, and the relaxation keeps the starting symmetry unless such an order lowers it. All this is at 0 K, for perfectly ordered crystals, without zero-point energy, spin–orbit coupling or a Hubbard U."}, "values": {"volume_Å3_per_atom": 13.53, "density_g_per_cm3": 6.28, "formation_energy_eV_per_atom": 0.4, "band_gap_eV": 0.11, "least_direct_gap_eV": 0.64, "magnetic_order": "none"}, "structure": {"cell": {"a": 3.782}, "sites": [["Cu", "3c", 0, 0.5, 0.5], ["N", "1b", 0.5, 0.5, 0.5]], "relaxed_in": "PBE+D3", "starting_structure": "a measured one from the Crystallography Open Database", "before_relaxation": {"space_group": "Pm-3m", "cell": {"a": 3.814}, "sites": [["Cu", "3c", 0, 0.5, 0.5], ["N", "1b", 0.5, 0.5, 0.5]]}}, "measured": ["Measured at an unlisted temperature: a = 3.814 Å (Zachwieja and Jacobs, Journal of the Less-Common Metals 161, 175, 1990; COD 1536894). The relaxed volume is 2.5% smaller."], "notes_on_the_results": {"notes": ["Relaxed Cu₃N: space group Pm-3m, 4 atoms in the primitive cell, 13.53 Å³ per atom, 6.28 g/cm³", "Neighbours: Cu has 2 N at 1.89 Å (180° apart) and 8 Cu at 2.67 Å. N has 6 Cu at 1.89 Å [NCu₆ octahedron].", "Formation energy: 0.400 eV per atom, from fcc Cu (space group Fm-3m) and N₂ molecules.", "Magnetism: no moments survive from a start with parallel spins.", "Band gap (PBE+D3): 0.11 eV, indirect, from R to M. The least direct gap is 0.64 eV, at a point near k = (0.5, 0.5, 0.29). Here k is in the reciprocal axes of the conventional cell."]}, "run_times": {"this_calculation": ["PBE+D3 single point, 5 runs (4 atoms): from 3 s (864 k-points) to 4 s (686 k-points) on 4 vCPUs, summing to 17 s.", "PBE+D3 relaxation (4 atoms, 686 k-points, 5 steps): 4 s on 4 vCPUs (AMD EPYC).", "PBE+D3 single point with band energies, 2 runs (4 atoms, 500 k-points): 4 s (bands at 13 k-points) and 6 s (bands at 86 k-points) on 4 vCPUs.", "s-dftd3, D3 dispersion energies at several volumes (4 atoms): 1 s on 4 vCPUs (Intel Xeon).", "Together these used 2.1 vCPU-minutes."]}}